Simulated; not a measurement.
{"fragment": "CH3NH2", "formula": "CH5N", "face": "HfN(100)", "about": "Part of a network of reactions for the thermal atomic layer deposition of HfN on itself. The slab was cut from the crystal at rev-vdW-DF2's lattice (a = 4.529 Å), and is 6.9 Å thick, with its lowest 50% of atoms held and Hf and N outermost. In rev-vdW-DF2 it had the lowest surface energy of 6 endings with the film's own formula, of 6 low-index faces that aren't polar, each in its smallest cell. In rev-vdW-DF2's tests of this slab with Cl, CO and an adatom, a finer k-mesh than the energies' moved an energy of adsorption by up to 0.02 eV (1.1%), a wider cell (where the site was the same) by 0.01 eV (0.6%), and more held layers by 0.07 eV (3.0%), where the percentages are of those energies' mean size. Its low work function can bring the program's warning of density in the vacuum, but 7.5 Å more vacuum moved the energies of NH₃, NH₂ and Br by at most 0.001 eV (0.1% of their binding). Vibrations are taken on a rigid slab, so by the reduced mass the stretch of a bond to one of its N, other than H's, can be a quarter or more too low.", "method": "Plane-wave PAW DFT. rev-vdW-DF2 made the structures and vibrations, from starts that learned potentials proposed, and r²SCAN+rVV10, optB88-vdW and RPBE are single points on those structures. optB88-vdW is close kin to rev-vdW-DF2, so their agreement shows little, and RPBE has no dispersion, so it binds large fragments too weakly. A star marks what is adsorbed. Each fragment is alone in its cell on a clean face, where a film that grows is crowded and rough. Energies are electronic, with no zero-point energy unless they say so. The slab is Hf40N40, with its lowest 40 atoms held, in a cell of 1.03 nm² by 25 Å, with a dipole correction. Its k-mesh is 2×2 shifted for structures and 3×3 for energies, which are extrapolated from a Gaussian smearing of 0.2 eV. Each energy had a search for lower electronic states. rev-vdW-DF2's also tested for a magnet, and the other methods have spin only where it found one. Free molecules and solids were relaxed in rev-vdW-DF2 too, in cells and meshes of their own, and each method has one cutoff for them and the slab. Atoms count as bonded within 1.22 times the sum of their covalent radii plus 0.1 Å, and hollows of different stacking aren't told apart. Wavenumbers are with the slab held still, so by the reduced mass the stretch of a bond to one of its atoms is too low, by up to about half where that atom is much the lighter.", "search": "The learned potential PET-MAD relaxed 40 starts, which were made by docking it at random sites. It then tried 16 changes to the lowest. Another learned potential relaxed 96 more starts. DFT relaxed 2 of the proposed structures.", "known_errors": ["Against 9 binding energies of H, O and small molecules on Ru, Rh and Ir, derived from measurements, the mean absolute error was 0.33 eV (29% of the mean size) in rev-vdW-DF2, 0.49 (43%) in r²SCAN+rVV10, 0.33 (29%) in optB88-vdW and 0.29 (25%) in RPBE. In rev-vdW-DF2, all of them were too strong. RPBE's error is mostly that of NH₃ and two alkanes, which it binds too weakly or not at all. In rev-vdW-DF2, 7 differences between them of over 0.2 eV (0.61 on average) were 25% off, and 100% had the right sign. So rev-vdW-DF2 missed our pass mark (0.2 eV and 25%, with differences under 50% off and 85% right in sign). Trends between faces are barely tested. No measured case had a halogen, a precursor or a large ligand, or was on Mo or a compound.", "A random 75 early fragments were searched again, about three times as hard and from another seed. In rev-vdW-DF2 that found a state over 0.1 eV lower (3% of a mean formation energy) in 6 of them, by at most 0.8 eV. The larger ones among them had had about 50 to 65 starts on PET-MAD, where later ones have 112."], "adsorption_energy_eV": {"reaction": "CH3NH2(g) → CH3NH2*", "rev-vdW-DF2": -1.21, "r²SCAN+rVV10": -1.34, "optB88-vdW": -1.28, "RPBE": -0.56, "range": "0.78 eV, 71% of their mean size (0.13 eV without RPBE)", "signs": "agree"}, "formation_energy_eV": {"reaction": "CH4(g) + NH3(g) → CH3NH2* + H2(g)", "rev-vdW-DF2": -0.17, "r²SCAN+rVV10": -0.19, "optB88-vdW": -0.25, "RPBE": 0.6, "range": "0.85 eV, 281% of their mean size (0.08 eV without RPBE)", "signs": "differ, but only by RPBE's"}, "desorption": {"about": "Whole, by detailed balance with an ideal gas, assuming that every collision sticks with no barrier, on 15 sites a nm². It may react sooner. The adsorbate's atoms vibrate harmonically on a rigid slab, with imaginary modes and those under 50 cm⁻¹ raised to that, which understates the entropy of what is loosely bound.", "°C": [200, 300, 400], "rev-vdW-DF2_zero_point_change_on_adsorbing_eV": 0.07, "free_energy_of_adsorption_at_10_Pa_eV": {"rev-vdW-DF2": [0.02, 0.26, 0.5], "r²SCAN+rVV10": [-0.11, 0.13, 0.37], "optB88-vdW": [-0.04, 0.2, 0.43], "RPBE": [0.68, 0.92, 1.15]}, "log10_rate_constant_per_s": {"rev-vdW-DF2": [4.4, 6.4, 7.8], "r²SCAN+rVV10": [3.0, 5.3, 6.8], "optB88-vdW": [3.7, 5.8, 7.3], "RPBE": [11.4, 12.2, 12.7], "range": [8.4, 6.9, 5.9], "range_without_RPBE": [1.4, 1.1, 1.0]}}, "in_rev-vdW-DF2": {"bonded": "N to 1 Hf", "bonds_to_the_slab_Å": {"N5–Hf(s)": [2.38]}, "own_bonds_Å": {"C1–H2": 1.1, "C1–H3": 1.1, "C1–H4": 1.1, "C1–N5": 1.48, "N5–H6": 1.03, "N5–H7": 1.03}, "bader_charge_e": -0.04, "bader_charges_e": {"C1": 0.3, "H2": 0.01, "H3": 0.01, "H4": -0.0, "N5": -1.06, "H6": 0.35, "H7": 0.35}, "work_function_eV": {"clean": 2.87, "with_it": 2.48}, "d_band_centre_of_the_bonded_atoms_when_clean_eV": 1.44, "largest_move_of_a_slab_atom_Å": 0.07, "wavenumbers_cm-1": "53 74 101 183 211 313 524 960 966 1006 1175 1294 1398 1450 1452 1574 2930 2998 3019 3290 3354", "structure_Å": "C1 0.00 0.00 3.12; H2 -1.03 0.28 2.86; H3 0.67 0.83 2.86; H4 0.06 -0.19 4.20; N5 0.38 -1.18 2.31; H6 -0.22 -1.98 2.55; H7 1.34 -1.48 2.55; Hf(s) 0.34 -1.05 -0.07"}, "run_times": ["a search for a fragment's poses with the learned potential PET-MAD (87 atoms): 178 s on 16 vCPUs (AMD EPYC).", "relaxations with a learned potential, and not DFT (87 atoms): 12 s on one shared H100.", "rev-vdW-DF2 relaxation of a slab, 3 runs (80 to 87 atoms): 41 to 200 s each on 16 vCPUs (AMD EPYC).", "rev-vdW-DF2 single point on a slab, with a search for lower electronic states, 3 runs (80 to 87 atoms): 50 to 641 s each on 16 vCPUs (AMD EPYC, Intel Xeon).", "r²SCAN+rVV10 single point on a slab, with a search for lower electronic states, 2 runs (80 to 87 atoms): 185 to 654 s each on 16 vCPUs (AMD EPYC, Intel Xeon).", "optB88-vdW single point on a slab, with a search for lower electronic states, 2 runs (80 to 87 atoms): 66 to 68 s each on 16 vCPUs (AMD EPYC).", "RPBE single point on a slab, with a search for lower electronic states, 2 runs (80 to 87 atoms): 60 to 84 s each on 16 vCPUs (AMD EPYC, Intel Xeon).", "rev-vdW-DF2 force constants of an adsorbate by finite differences in the DFT code, 2 runs (87 atoms): 381 to 948 s each on 16 vCPUs (AMD EPYC, Intel Xeon)."]}